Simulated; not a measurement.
{"series": "Interstitial Na at the dislocations of ZnO", "what_changes": "the dislocation", "about": "These values are gathered from the members' own records, and the series may have further members that aren't given here. A pair of members is compared in the methods that have both. The methods disagree on it if two put it in opposite orders, each by more than any stated margin, and it's otherwise too close to tell if one is within that margin. Signs are counted likewise. A percentage is null where the mean size is within the margin. Agreement between methods doesn't show that they're right.", "quantities": [{"quantity": "the binding energy at the best place found, with the Fermi level at mid-gap unless a note says otherwise, in eV (positive for attraction)", "methods_and_checks": ["Plane-wave PAW DFT, on periodic arrays of dislocations 1 to 4 nm apart. r²SCAN relaxed the structures, and the other methods are single points. This kind of calculation missed its small check against measurements. In Si, r²SCAN binds neutral O 44% and neutral B 90% more strongly than measured, and neutral Au 53% more weakly, though measurements average over sites. A weaker check of sites, mostly against images of nitride alloys, passed with 9 of 10: in eight cases in GaN, AlN and diamond (four from one experiment) r²SCAN puts the solute on the observed side of the core, as its size alone would, and in GaN it picks the dislocation that gathers more Al, but not the one that gathers more Mg. Binding energies in other hosts, and the charge levels, are unchecked."], "members": [{"member": "perfect basal screw dislocation (shuffle set)", "note": "Its charge is +1 at the core and +1 in the perfect crystal.", "r²SCAN": 0.31, "HSE06": 0.31, "dielectric-dependent r²SCAN hybrid": 0.34}, {"member": "threading edge (a-type) dislocation (8 ring)", "note": "Its charge is +1 at the core and +1 in the perfect crystal. Its record lists doubts.", "r²SCAN": 1.49, "HSE06": 1.6, "dielectric-dependent r²SCAN hybrid": 1.91}, {"member": "threading screw (c-type) dislocation", "note": "Its charge is +1 at the core and +1 in the perfect crystal. Its record lists doubts.", "r²SCAN": 2.01, "HSE06": 2.02, "dielectric-dependent r²SCAN hybrid": 2.13}, {"member": "threading mixed (a+c) dislocation", "note": "Its charge is +1 at the core and +1 in the perfect crystal. Its record lists doubts.", "r²SCAN": 1.4, "HSE06": 1.44, "dielectric-dependent r²SCAN hybrid": 1.5}], "agreement": {"margin": 0.03, "all methods": {"on_each_member's_sign": {"agree": 4, "disagree": 0}, "on_each_pair's_order": {"agree": 6, "disagree": 0}}, "HSE06 against r²SCAN": {"on_each_member's_sign": {"agree": 4, "disagree": 0}, "on_each_pair's_order": {"agree": 6, "disagree": 0}, "mean_difference": 0.04, "mean_absolute_difference_as_percent_of_the_mean_size": 3.1, "mean_absolute_difference_in_changes_between_members_as_percent_of_their_mean_size": 6.9}, "dielectric-dependent r²SCAN hybrid against r²SCAN": {"on_each_member's_sign": {"agree": 4, "disagree": 0}, "on_each_pair's_order": {"agree": 6, "disagree": 0}, "mean_difference": 0.168, "mean_absolute_difference_as_percent_of_the_mean_size": 12.9, "mean_absolute_difference_in_changes_between_members_as_percent_of_their_mean_size": 22.9}}}]}